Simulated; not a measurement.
{"material": "Au₉In₄ with Ag on 11 of 36 Au sites", "family": "alloyed compounds of solder joints and wire bonds", "design": {"compound": "Au9In4", "pad_additive": "Ag", "pad_percent": 30, "solder_additive": "none", "solder_percent": 40}, "formula": "Au25Ag11In16", "started_from": "a measured structure of the plain compound (Journal of the Less Common Metals, 1975; Crystallography Open Database 1510591)", "space_group_of_that_start": "P-43m", "method": "r²SCAN, at 0 K, with the cell and atoms relaxed and without spin–orbit coupling", "check_against_measurements": {"summary": "For plain compounds the change of volume passed its check against diffraction, where differences between two missed by 1.6 percentage points (root mean square, 106 crystals), or 2.1 for those of Fe and Co (19). So did an additive's effect on it in alloys without Fe or Co, missing by 0.8 in 10 series. The heat was compared with calorimetry on 52 crystals, and on 11 additions, whose effects it missed by 3.7 kJ for each mole of atoms, against a bar of 2.5, and the energy above rivals is unchecked.", "properties": {"change of volume": {"bar": "missed, with an error in an additive's effect of 1.01 percentage points in alloys with Fe or Co, the only ones that missed, against a bar of 1 and 1.7 for predicting no change", "least_change_taken_as_resolved": "2.2 percentage points"}, "heat of reaction": {"bar": "missed, with an error in a change of 11 kJ for each mole of atoms, against a bar of 8 and 27 for predicting no change", "least_change_taken_as_resolved": "11.1 kJ/mol of atoms"}}}, "warnings": "The compound is in the lowest of the ordered structures that were tried, which isn't always the one that is known, and it may form only when hot or under pressure. Most measured compounds of Cu, Ni, Fe and Co give out more heat than is calculated, so a positive heat needn't mean that one doesn't form. The rivals are the elements and a list of binary compounds, calculated in the same way, with no solid solutions or ternary compounds. Phonons aren't tested.", "volume_change_on_forming_from_the_solid_elements_percent": -6.28, "heat_of_formation_kJ_per_mole_of_atoms": -16.27, "energy_above_its_rivals_kJ_per_mole_of_atoms": -0.18, "rivals_lowest_mixture_by_shares_of_the_atoms": {"Ag": 0.212, "Au3In2": 0.712, "Au7In3": 0.077}, "largest_move_of_an_atom_on_relaxing_angstrom": 0.41, "largest_strain_of_the_cells_shape_percent": 0.0, "passes_the_test_of_stability": true, "test_of_stability": "On relaxing, no atom moves by over 0.6 Å and the cell's shape strains by at most 12%. The crystal also lies at most 5 kJ for each mole of atoms above its rivals, or, if the compound without additives already lies above its own rivals, at most 5 kJ more than that.", "volume_cubic_angstrom_per_atom": 18.906, "density_g_per_cm3": 13.425, "structure_before_relaxing": {"cell_angstrom": [[7.0622, -7.0622, 0.0], [7.0622, 7.0622, 0.0], [0.0, 0.0, 9.9874]], "symbols": ["Au", "Au", "Au", "Au", "Au", "Au", "Au", "Au", "Ag", "Ag", "Au", "Au", "Ag", "Ag", "Ag", "Ag", "Ag", "Ag", "Au", "Ag", "Ag", "Au", "Au", "Ag", "Au", "Au", "Au", "Au", "Au", "Au", "Au", "Au", "Au", "Au", "Au", "Au", "In", "In", "In", "In", "In", "In", "In", "In", "In", "In", "In", "In", "In", "In", "In", "In"], "fractional_positions": [[0.899, 0.101, 0.101], [0.101, 0.899, 0.101], [0.899, 0.899, 0.899], [0.101, 0.101, 0.899], [0.665, 0.335, 0.335], [0.335, 0.665, 0.335], [0.665, 0.665, 0.665], [0.335, 0.335, 0.665], [0.176, 0.824, 0.824], [0.824, 0.176, 0.824], [0.176, 0.176, 0.176], [0.824, 0.824, 0.176], [0.0, 0.0, 0.361], [-0.0, 0.639, 0.0], [0.0, 0.0, 0.639], [-0.0, 0.361, 0.0], [0.361, -0.0, 0.0], [0.639, 0.0, 0.0], [0.5, 0.5, 0.134], [0.5, 0.866, 0.5], [0.5, 0.5, 0.866], [0.5, 0.134, 0.5], [0.134, 0.5, 0.5], [0.866, 0.5, 0.5], [0.462, 0.186, 0.186], [0.538, 0.814, 0.186], [0.462, 0.814, 0.814], [0.538, 0.186, 0.814], [0.814, 0.186, 0.538], [0.186, 0.186, 0.462], [0.186, 0.814, 0.538], [0.814, 0.814, 0.462], [0.814, 0.538, 0.186], [0.814, 0.462, 0.814], [0.186, 0.538, 0.814], [0.186, 0.462, 0.186], [0.387, 0.613, 0.613], [0.613, 0.387, 0.613], [0.387, 0.387, 0.387], [0.613, 0.613, 0.387], [0.954, 0.307, 0.307], [0.046, 0.693, 0.307], [0.954, 0.693, 0.693], [0.046, 0.307, 0.693], [0.693, 0.307, 0.046], [0.307, 0.307, 0.954], [0.307, 0.693, 0.046], [0.693, 0.693, 0.954], [0.693, 0.046, 0.307], [0.693, 0.954, 0.693], [0.307, 0.046, 0.693], [0.307, 0.954, 0.307]]}, "structure_after_relaxing": {"cell_angstrom": [[7.028, -7.034, -0.0005], [7.028, 7.034, -0.0005], [-0.0008, 0.0, 9.9434]], "symbols": ["Au", "Au", "Au", "Au", "Au", "Au", "Au", "Au", "Ag", "Ag", "Au", "Au", "Ag", "Ag", "Ag", "Ag", "Ag", "Ag", "Au", "Ag", "Ag", "Au", "Au", "Ag", "Au", "Au", "Au", "Au", "Au", "Au", "Au", "Au", "Au", "Au", "Au", "Au", "In", "In", "In", "In", "In", "In", "In", "In", "In", "In", "In", "In", "In", "In", "In", "In"], "fractional_positions": [[0.89287, 0.10733, 0.10719], [0.10733, 0.89287, 0.10719], [0.89075, 0.89075, 0.88993], [0.10919, 0.10919, 0.89133], [0.65324, 0.34296, 0.34134], [0.34296, 0.65324, 0.34134], [0.65079, 0.65079, 0.64998], [0.34126, 0.34126, 0.65395], [0.17651, 0.82449, 0.82384], [0.82449, 0.17651, 0.82384], [0.18141, 0.18141, 0.18007], [0.81807, 0.81807, 0.1808], [-0.00296, -0.00296, 0.35875], [-0.00376, 0.64495, -0.00463], [-0.00243, -0.00243, 0.64577], [-0.00306, 0.35757, -0.0045], [0.35757, -0.00306, -0.0045], [0.64495, -0.00376, -0.00463], [0.49936, 0.49936, 0.13025], [0.49863, 0.85317, 0.50029], [0.49981, 0.49981, 0.85275], [0.49766, 0.13059, 0.49554], [0.13059, 0.49766, 0.49554], [0.85317, 0.49863, 0.50029], [0.47975, 0.17471, 0.17779], [0.52365, 0.83226, 0.19111], [0.47692, 0.81404, 0.81536], [0.528, 0.19103, 0.82973], [0.82793, 0.18899, 0.528], [0.17766, 0.17766, 0.47878], [0.18899, 0.82793, 0.528], [0.8156, 0.8156, 0.48016], [0.83226, 0.52365, 0.19111], [0.81404, 0.47692, 0.81536], [0.19103, 0.528, 0.82973], [0.17471, 0.47975, 0.17779], [0.36147, 0.62725, 0.62736], [0.62725, 0.36147, 0.62736], [0.36351, 0.36351, 0.36205], [0.62994, 0.62994, 0.35983], [0.96713, 0.30609, 0.30951], [0.03979, 0.69811, 0.31259], [0.96855, 0.68751, 0.68868], [0.03956, 0.31473, 0.69544], [0.69633, 0.31279, 0.04011], [0.30983, 0.30983, 0.96832], [0.31279, 0.69633, 0.04011], [0.68848, 0.68848, 0.96784], [0.69811, 0.03979, 0.31259], [0.68751, 0.96855, 0.68868], [0.31473, 0.03956, 0.69544], [0.30609, 0.96713, 0.30951]]}, "additives_sites": "One ordered arrangement, the lowest that the learned potential PET-MAD found on relaxing candidates. It also gave the starting volume.", "unused_percentage": "Where the design's additive is \"none\", nothing is added, and the percentage beside it has no effect.", "run_times": ["search of arrangements with the learned potential PET-MAD (52 atoms): 891 s on 16 vCPUs (AMD EPYC).", "r²SCAN relaxation of the cell (52 atoms): 2,210 s on 16 vCPUs (Intel Xeon).", "r²SCAN relaxation of the cell (52 atoms): 2,544 s on 60 vCPUs (Intel Xeon).", "r²SCAN bands in the DFT code (52 atoms): 289 s on 60 vCPUs (Intel Xeon)."]}